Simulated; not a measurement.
{"formula": "Ba8PtAu2In", "space_group": "P2/m", "property": "orbital make-up of the electronic states", "method": {"name": "r²SCAN, with Löwdin's projections of the states", "program": "our DFT code", "known_error": "In our tests on 61 crystals, our DFT code and VASP agreed within 0.05 eV on a centre and 1 point on a share nine times in ten, but another choice of orbitals often changes a share by 10 to 60% of itself, and typically moves a centre by 0.1 eV, or by 0.3 for an early metal's d and 0.7 for a metal's p."}, "notes": ["Our DFT code projects the states on free atoms' orbitals, made orthogonal by Löwdin's method, and our own script averages over energy, so counts and shares are approximate.", "The values leave out spin–orbit coupling."], "caution": "The crystal's structure or ground state is in some doubt; see the notes after the results.", "values": {"filled_shells": null, "shares_at_the_fermi_level_percent": null}, "structure": {"cell": {"a": 7.681, "b": 9.891, "c": 7.909, "beta": 91.05}, "sites": [["Ba", "2m", 0.2676, 0, 0.6875], ["Ba", "2n", 0.2777, 0.5, 0.6602], ["Ba", "4o", 0.2208, 0.2248, 0.1778], ["Pt", "1a", 0, 0, 0], ["Au", "2l", 0.5, 0.2442, 0.5], ["In", "1b", 0, 0.5, 0]], "relaxed_in": "r²SCAN", "starting_structure": "a calculated one from the Alexandria database"}, "ground_state": {"method": "r²SCAN", "program": "our DFT code", "energy_above_hull_meV_per_atom": 60, "magnetic_order": "ferromagnetic", "kind_of_order_is_decided_in_this_method": false}, "notes_on_the_results": {"notes": ["A run for this analysis departs from the ground state's: a moment differs by 0.46 μB. So one of the two isn't converged, or they are in different states. For that reason its figures, which follow, don't count as the crystal's values. Filled states per atom, of the shells that this analysis covers, with their centre, and in brackets their mean energies around the 10% and the 90% mark: Ba 5p, 6.0 electrons at −14.56 eV (−14.81 to −14.34); Pt 5d, 9.5 electrons at −3.08 eV (−3.19 to −2.97); Au 5d, 9.9 electrons at −4.81 eV (−4.87 to −4.75); In 5s, 1.8 electrons at −5.08 eV (−5.28 to −2.88); In 5p, 3.2 electrons at −0.85 eV (−3.15 to −0.17). Energies are from the Fermi level, and states are counted down to −12 eV, or −17 for Ba 5p, In 5s and In 5p. A shell may have gaps between its marks, and a little weight in a distant band can pull either one far out.", "A run for this analysis departs from the ground state's: a moment differs by 0.46 μB. So one of the two isn't converged, or they are in different states. For that reason its figures, which follow, don't count as the crystal's values. States at the Fermi level, per eV and per atom of each element: Ba 5d 0.812, Pt 5d 0.054, Au 5d 0.017, In 5s 0.066 and In 5p 1.255. So the states there are 63% Ba 5d, 1% Pt 5d, 1% In 5s, 12% In 5p and 23% in other orbitals. The d shell of Ba is wide enough to take in part of its neighbours' states, so its share can be too high. All the states, of both spins, per eV and atom: 0.858 at the Fermi level. Below it they average 0.733 over 0.3 eV and 0.723 over 1.5 eV, and above it 0.933 and 1.430. Within 1.5 eV of the Fermi level, and averaged over about 0.1 eV, that density is highest (2.21) at +0.70 eV. Unaveraged, it is under 0.002, as in a gap or a very light band, from about −2.88 to −1.48 eV.", "The remaining notes are on the crystal's structure and ground state.", "The magnetic order is undecided, since no order with opposed spins was tried. DFT often gives a metal weak moments that the real one lacks, so this one's may not be real."]}, "run_times": {"this_property": ["Our DFT code, r²SCAN single point with density of states, 8 runs (12 atoms, 567-point k-mesh for the density of states, spin-polarised): from 4.0 min (100 k-points) to 11 min (294 k-points) on 16 vCPUs, summing to 58 min.", "Of these, the runs added for the analysis of the shells (methods run: r²SCAN) used 7.4 vCPU-hours.", "Of these, the runs added for the analysis of the Fermi level (methods run: r²SCAN) used 7.9 vCPU-hours.", "A calculation may also rest on runs that weren't added for it."]}}